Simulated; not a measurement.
{"formula": "Ba2SrTaO6", "space_group": "C2/m", "property": "magnetocrystalline anisotropy and orbital moments", "method": {"name": "r²SCAN with spin–orbit coupling, by second variation with a local stand-in for r²SCAN's exchange–correlation kernel in the spins' response", "program": "dft", "known_error": "On 20 ferromagnetic metals in our tests, given their measured structures and orders, it had the measured easy direction for 15 and the anisotropy constant within a factor of two for 10, but another order can reverse its sign."}, "notes": ["These values belong to the calculated collinear order, which may well not be the real one, and another order would have others.", "The finest k-mesh has 1,728 points, with 98 empty bands and a smearing of 0.1 eV.", "An element's sites are numbered as they come in the structure.", "The remaining notes are on the crystal's structure and ground state.", "r²SCAN can give a metal moments that are too large, or that the real one lacks, and can choose the wrong order."], "caution": "The crystal's structure or ground state is in some doubt; see the notes after the results.", "values": {"anisotropy_constant_MJ_per_m3": null}, "structure": {"cell": {"a": 10.536, "b": 6.101, "c": 6.205, "beta": 124.66}, "sites": [["Ba", "4i", 0.2458, 0, 0.7349], ["Sr", "2a", 0, 0, 0], ["Ta", "2d", 0, 0.5, 0.5], ["O", "4i", 0.2792, 0, 0.1965], ["O", "8j", 0.0478, 0.2709, 0.3276]], "relaxed_in": "r²SCAN", "starting_structure": "a calculated one from the Alexandria database"}, "ground_state": {"method": "r²SCAN", "program": "dft", "energy_above_hull_meV_per_atom": 79, "magnetic_order": "ferromagnetic", "kind_of_order_is_decided_in_this_method": false}, "notes_on_the_results": {"notes": ["None of the figures below is given as a value, since it is an oxide or a halide that comes out as a metal, which is often false and then spoils the anisotropy.", "Spin–orbit coupling is added to the collinear state by second variation. In r²SCAN the spin moments within atomic spheres are O1 0.21, O2 0.14 μB. The net spin moment gives μ₀M = 0.07 T.", "The easiest direction comes out as [1 0 0.56]. Spins along b cost 0.0060 meV per magnetic atom more, and along [0.17 0 1], the hardest, 0.0164. The barrier between the first two is K = 0.0350 MJ/m³, to within about 0.0179 from the k-points and their smearing.", "Orbital moments within atomic spheres, in second variation, with the spins along [1 0 0.56] and then along b, and positive where parallel to the atom's spin: Ta −0.003 and −0.003; O1 0.005 and 0.001; O2 0.002 and 0.002 μB.", "The remaining notes are on the crystal's structure and ground state.", "The magnetic order is undecided, since the lowest states are too close to rank with confidence.", "The crystal's carriers and moments are those of holes in its anions' p bands. A functional without exact exchange spreads such holes too far, and so can a hybrid on the same symmetric structure. A real crystal would probably trap them, on single anions or in bonds between two, and not be a magnetic metal."]}, "run_times": {"this_property": ["r²SCAN single point with force-theorem magnetic anisotropy, 2 runs (10 atoms, 6×6×6 k-mesh, spin-polarised): 41 s and 90 s (12×12×12 k-mesh for the non-self-consistent bands) on 16 vCPUs (AMD EPYC).", "pymatgen, Ewald sums of magnetic dipoles: 1 s on 4 vCPUs (AMD EPYC).", "Together these used 35 vCPU-minutes."]}}